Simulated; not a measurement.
{"material": "amorphous SiO₂/largely crystalline HfO₂ with an oxide layer of 50% Ag and 50% Ba", "family": "dipole layers between amorphous silica and largely crystalline hafnia", "design": {"dopant": "Ag", "codopant": "Ba", "share": 50}, "added_cations_1e14_per_cm2": {"Ag": 3.63, "Ba": 3.63}, "method": "Learned potentials made this structure. NEP89 quenched the two films, and PET-MAD relaxed them, and then, with every mass set to 25 u, melted the middle of the stack at 5000 K, held it at 3200 K for 4.5 ps, cooled it to 1400 K in 9 ps and then to 100 K, and relaxed it. r²SCAN at 500 eV (PAW, Γ point, dipole correction) then relaxed it for up to 12 steps, towards 0.12 eV/Å. Atoms tagged 0 stayed where the potentials put them, and those tagged 2 moved as one body. The undoped stacks' and crystalline oxides' values were calculated beforehand in the DFT code, with the same PAW files. A threshold shift is the vacuum step of a blank, which is the same stack with a layer of HfO₂, less this stack's.", "check_against_measurements": "This method missed its check: for six elements, differences between mean shifts were 0.32 V off, where 0.25 was allowed and predicting no change gives 0.44. That supports a large change's direction, and not its size. The other quantities are unchecked. No measured shift was compared for Ag. No measured shift was compared for Ba.", "limits": "There is no silicon channel, gate metal or fixed charge, and the layer was put at the interface by hand. The potentials have no explicit long-range electrostatics. PET-MAD's energies favour large dipoles more than r²SCAN's do, so it probably exaggerates differences between layers. The slab's free faces can set its gap. The melt's height is fixed by an assumed volume for each oxide, which the added thickness mostly repeats.", "note": "This is one small glass. Its step scatters from glass to glass by 0.6 to 1.2 V, depending on the layer, so only the mean of many is a prediction. A state's shares are as the DFT code divides it among the atoms, and another division would give other shares.", "zero_of_the_shifts": "The blank only adds HfO₂ to HfO₂, which should shift nothing, yet its vacuum step lies 0.26 ± 0.05 V from that of the stack with no layer, for an unknown cause. So the zero of these shifts is unsure by about that much, and those from the blank were mostly more negative than the measured ones.", "threshold_shift_of_all_cells_V": {"mean": -1.157, "standard_error": 0.089, "cells": 121, "mean_from_the_stack_with_no_layer": -0.899}, "r2SCAN": {"vacuum_step_hafnia_less_silica_eV": 0.429, "slab_gap_eV": 2.368, "highest_filled_state_shares": {"Si": 0.0, "O": 0.6, "Hf": 0.03, "Ba": 0.01, "Ag": 0.36}, "lowest_empty_state_shares": {"Si": 0.02, "O": 0.38, "Hf": 0.03, "Ba": 0.05, "Ag": 0.52}, "threshold_shift_V": -2.045, "largest_force_left_eV_per_angstrom": 0.07, "dopants": {"Ag": {"effective_coordination_number": 2.28, "oxygen_bond_angstrom": 2.136, "share_of_its_oxygens_on_Si": 0.3, "share_of_its_oxygens_on_Hf": 0.7}, "Ba": {"effective_coordination_number": 5.33, "oxygen_bond_angstrom": 2.745, "share_of_its_oxygens_on_Si": 0.35, "share_of_its_oxygens_on_Hf": 0.65}}, "Si_O_Si_bridges": 46, "oxygens_on_one_Si": 4, "O_O_bonds": 0}, "structure_from_the_learned_potentials": {"cell_angstrom": [10.5, 10.5, 29.0], "elements": "Si O Si O O O O O O Si O O O O Si Si O Si O Si O O O O Si O Si Si O O Si O O Si Si Si O O O Si O Si O O O Si Si Si Si O O O O O O O O O O O Si Si O O Si O O Si O O O O Hf O O O O O O O O O O O Hf Hf Hf O Hf O O O O O Hf Hf O O Hf O Hf O O O Hf O O O O Hf Hf O O Hf O O O O Hf Hf O O Hf Hf O O Hf O O Hf O O O Hf Hf O O O Hf O Hf O Hf O Ba O O Ag O Ba O Ag Ba Ba O Ag O Ag", "tags": "11101010110010101110000110000110000010011010110111100110111000100001110011112122211211121222111221212222121122212221211121121112211112211221222211111111111111", "positions_angstrom": [[5.537, 8.195, 11.733], [0.063, 0.939, 10.348], [2.608, 8.289, 13.071], [9.895, 1.526, 6.178], [6.841, 1.426, 11.849], [2.95, 8.216, 5.456], [4.157, 8.319, 12.531], [3.954, 6.67, 8.881], [8.998, 0.04, 12.24], [10.035, 1.23, 11.856], [7.539, 0.433, 5.409], [5.524, 9.154, 5.381], [1.635, 7.523, 11.909], [8.316, 4.594, 7.821], [7.502, 10.45, 11.582], [4.426, 3.384, 8.704], [2.939, 4.034, 12.286], [7.246, 4.397, 8.99], [1.876, 2.727, 10.348], [0.412, 2.685, 6.721], [1.203, 8.597, 7.367], [1.874, 0.763, 8.345], [1.94, 2.366, 6.304], [6.893, 4.12, 12.154], [7.313, 5.67, 11.672], [10.326, 4.081, 6.156], [7.068, 9.426, 5.851], [8.041, 10.284, 8.451], [0.317, 2.795, 8.35], [5.314, 8.492, 10.15], [2.293, 0.911, 13.242], [9.375, 7.399, 7.401], [2.1, 6.208, 6.95], [9.219, 7.242, 5.784], [4.06, 9.236, 6.11], [2.875, 1.327, 7.155], [0.726, 1.482, 12.913], [3.12, 4.274, 8.375], [8.546, 5.795, 5.459], [7.563, 2.827, 11.451], [6.598, 9.315, 12.263], [1.636, 7.568, 6.177], [7.37, 5.639, 10.035], [5.764, 4.244, 8.35], [7.578, 3.064, 9.863], [3.222, 2.82, 11.311], [8.265, 1.59, 6.286], [4.113, 8.249, 9.102], [1.525, 7.698, 10.301], [4.474, 3.004, 10.282], [7.66, 10.176, 9.999], [0.289, 7.352, 5.251], [3.415, 0.221, 6.112], [8.731, 5.956, 12.352], [2.709, 8.686, 9.819], [9.588, 9.929, 8.115], [9.163, 2.642, 11.887], [3.31, 1.37, 12.041], [2.084, 9.817, 13.104], [7.849, 1.303, 7.865], [10.303, 8.498, 8.165], [2.657, 5.803, 8.425], [1.61, 6.159, 9.653], [7.112, 9.356, 7.483], [8.732, 4.411, 6.278], [4.313, 8.902, 7.662], [8.168, 8.371, 5.25], [1.046, 1.757, 9.347], [2.706, 1.542, 14.625], [0.087, 8.184, 9.745], [4.19, 2.051, 7.801], [7.878, 3.098, 5.785], [4.088, 10.031, 18.12], [9.494, 5.865, 18.104], [0.76, 5.85, 20.011], [2.503, 5.855, 18.041], [0.74, 4.195, 23.749], [4.25, 3.149, 19.706], [4.241, 4.196, 23.75], [0.741, 9.445, 23.75], [9.493, 1.786, 21.74], [2.241, 0.688, 18.043], [2.418, 3.309, 17.942], [7.741, 9.444, 23.749], [7.861, 9.822, 18.185], [0.715, 4.572, 18.22], [6.058, 7.026, 19.642], [4.242, 9.444, 23.75], [2.402, 7.097, 19.603], [5.992, 9.761, 21.93], [5.99, 1.788, 21.74], [9.492, 9.761, 21.929], [7.324, 8.928, 16.537], [4.182, 0.612, 20.009], [7.75, 4.505, 18.087], [2.49, 8.294, 23.32], [4.238, 7.004, 23.687], [9.512, 3.284, 17.957], [9.492, 3.044, 23.322], [4.31, 4.353, 16.13], [4.242, 5.629, 22.22], [7.743, 4.195, 23.75], [7.744, 7.002, 23.69], [4.243, 1.754, 23.697], [9.472, 7.212, 19.602], [2.491, 4.513, 21.931], [6.081, 0.537, 18.089], [5.036, 8.373, 18.646], [9.492, 4.508, 21.927], [5.992, 3.044, 23.323], [9.492, 8.293, 23.321], [7.79, 0.605, 20.066], [0.741, 7.002, 23.694], [4.243, 0.382, 22.224], [2.486, 7.04, 21.736], [4.202, 6.059, 20.084], [0.742, 1.754, 23.696], [5.972, 5.812, 18.058], [4.212, 4.496, 18.067], [0.758, 9.769, 18.669], [2.493, 1.792, 21.742], [7.727, 3.125, 19.751], [9.445, 2.016, 19.597], [2.491, 3.046, 23.324], [2.47, 8.667, 18.304], [0.709, 0.622, 20.146], [2.475, 2.067, 19.588], [5.993, 4.512, 21.932], [5.992, 7.037, 21.738], [6.023, 1.968, 19.565], [0.704, 8.343, 20.074], [0.717, 3.138, 19.8], [7.782, 5.837, 20.057], [7.743, 0.379, 22.222], [0.741, 5.631, 22.22], [4.379, 10.006, 16.229], [6.019, 3.219, 17.897], [7.741, 1.752, 23.692], [0.743, 0.381, 22.223], [9.719, 8.598, 18.037], [7.744, 5.628, 22.22], [9.495, 7.037, 21.738], [5.991, 8.294, 23.32], [2.492, 9.765, 21.933], [5.315, 1.895, 15.693], [7.751, 4.673, 16.132], [6.145, 6.731, 12.064], [1.411, 6.109, 15.35], [2.575, 7.544, 14.448], [0.549, 4.856, 11.986], [7.686, 8.34, 19.553], [8.412, 5.324, 14.372], [0.571, 1.994, 16.076], [5.166, 7.583, 15.909], [0.602, 4.464, 16.163], [8.641, 7.162, 16.35], [9.578, 0.598, 18.036], [3.058, 4.103, 14.466]]}, "structure_after_r2SCAN": {"cell_angstrom": [10.5, 10.5, 29.0], "elements": "Si O Si O O O O O O Si O O O O Si Si O Si O Si O O O O Si O Si Si O O Si O O Si Si Si O O O Si O Si O O O Si Si Si Si O O O O O O O O O O O Si Si O O Si O O Si O O O O Hf O O O O O O O O O O O Hf Hf Hf O Hf O O O O O Hf Hf O O Hf O Hf O O O Hf O O O O Hf Hf O O Hf O O O O Hf Hf O O Hf Hf O O Hf O O Hf O O O Hf Hf O O O Hf O Hf O Hf O Ba O O Ag O Ba O Ag Ba Ba O Ag O Ag", "tags": "11101010110010101110000110000110000010011010110111100110111000100001110011112122211211121222111221212222121122212221211121121112211112211221222211111111111111", "positions_angstrom": [[5.505, 8.174, 11.725], [0.013, 0.963, 10.33], [2.582, 8.257, 13.067], [9.895, 1.526, 6.178], [6.812, 1.382, 11.804], [2.95, 8.216, 5.456], [4.129, 8.315, 12.523], [3.954, 6.67, 8.881], [8.989, 0.02, 12.23], [10.007, 1.234, 11.85], [7.539, 0.433, 5.409], [5.524, 9.154, 5.381], [1.6, 7.494, 11.915], [8.316, 4.594, 7.821], [7.496, 10.413, 11.574], [4.426, 3.384, 8.704], [2.916, 4.059, 12.211], [7.252, 4.388, 9.004], [1.902, 2.683, 10.313], [0.412, 2.685, 6.721], [1.203, 8.597, 7.367], [1.874, 0.763, 8.345], [1.94, 2.366, 6.304], [6.786, 4.062, 12.104], [7.257, 5.62, 11.709], [10.326, 4.081, 6.156], [7.068, 9.426, 5.851], [8.041, 10.284, 8.451], [0.317, 2.795, 8.35], [5.288, 8.505, 10.146], [2.288, 0.884, 13.229], [9.375, 7.399, 7.401], [2.1, 6.208, 6.95], [9.219, 7.242, 5.784], [4.06, 9.236, 6.11], [2.875, 1.327, 7.155], [0.72, 1.464, 12.884], [3.12, 4.274, 8.375], [8.546, 5.795, 5.459], [7.529, 2.792, 11.437], [6.602, 9.266, 12.244], [1.636, 7.568, 6.177], [7.399, 5.609, 10.07], [5.764, 4.244, 8.35], [7.588, 3.04, 9.849], [3.207, 2.807, 11.282], [8.265, 1.59, 6.286], [4.085, 8.249, 9.11], [1.49, 7.64, 10.306], [4.482, 2.981, 10.273], [7.654, 10.146, 9.987], [0.289, 7.352, 5.251], [3.415, 0.221, 6.112], [8.593, 5.864, 12.55], [2.672, 8.65, 9.82], [9.588, 9.929, 8.115], [9.111, 2.626, 11.933], [3.305, 1.366, 12.035], [2.058, 9.786, 13.103], [7.849, 1.303, 7.865], [10.303, 8.498, 8.165], [2.657, 5.803, 8.425], [1.597, 6.144, 9.621], [7.112, 9.356, 7.483], [8.732, 4.411, 6.278], [4.313, 8.902, 7.662], [8.168, 8.371, 5.25], [1.034, 1.753, 9.348], [2.685, 1.522, 14.601], [0.067, 8.173, 9.738], [4.19, 2.051, 7.801], [7.878, 3.098, 5.785], [3.794, 9.81, 17.944], [9.062, 5.631, 17.877], [0.362, 5.631, 19.837], [2.084, 5.687, 17.914], [0.397, 3.974, 23.606], [3.875, 2.974, 19.667], [3.898, 3.974, 23.606], [0.398, 9.223, 23.607], [9.15, 1.565, 21.597], [1.925, 0.484, 17.899], [2.13, 3.139, 17.79], [7.398, 9.222, 23.606], [7.554, 9.642, 18.05], [0.35, 4.371, 18.062], [5.773, 6.815, 19.49], [3.9, 9.222, 23.606], [2.021, 6.894, 19.489], [5.649, 9.54, 21.787], [5.647, 1.567, 21.597], [9.15, 9.539, 21.786], [7.137, 8.828, 16.319], [3.868, 0.404, 19.847], [7.398, 4.184, 17.854], [2.148, 8.072, 23.177], [3.895, 6.782, 23.544], [9.248, 3.051, 17.796], [9.149, 2.823, 23.179], [4.032, 4.609, 16.081], [3.899, 5.407, 22.076], [7.401, 3.973, 23.607], [7.401, 6.781, 23.547], [3.9, 1.533, 23.553], [9.117, 6.964, 19.456], [2.148, 4.292, 21.788], [5.776, 0.349, 17.938], [4.811, 8.164, 18.412], [9.149, 4.287, 21.784], [5.649, 2.822, 23.18], [9.149, 8.072, 23.178], [7.458, 0.405, 19.919], [0.399, 6.781, 23.55], [3.9, 0.16, 22.081], [2.143, 6.818, 21.593], [3.876, 5.84, 19.853], [0.399, 1.532, 23.552], [5.796, 5.606, 17.901], [3.865, 4.367, 18.027], [0.446, 9.552, 18.558], [2.15, 1.57, 21.598], [7.382, 2.904, 19.5], [9.132, 1.798, 19.451], [2.149, 2.824, 23.181], [2.186, 8.469, 18.241], [0.378, 0.421, 20.005], [2.158, 1.866, 19.46], [5.65, 4.29, 21.788], [5.65, 6.816, 21.595], [5.645, 1.746, 19.45], [0.356, 8.128, 19.957], [0.405, 2.938, 19.64], [7.471, 5.643, 19.958], [7.4, 0.157, 22.079], [0.398, 5.409, 22.077], [4.081, 9.784, 16.073], [5.513, 3.018, 17.813], [7.399, 1.531, 23.549], [0.4, 0.16, 22.08], [9.431, 8.366, 17.908], [7.401, 5.407, 22.077], [9.152, 6.815, 21.595], [5.649, 8.072, 23.176], [2.15, 9.544, 21.789], [5.219, 1.735, 15.615], [7.273, 3.753, 15.928], [6.074, 6.69, 12.026], [1.5, 5.995, 15.504], [2.542, 7.438, 14.401], [0.489, 4.877, 12.811], [7.373, 8.133, 19.385], [8.025, 4.938, 14.477], [0.494, 1.8, 15.991], [5.01, 7.372, 15.789], [0.332, 4.33, 15.936], [8.52, 7.107, 16.114], [9.266, 0.378, 17.91], [3.536, 4.331, 14.169]]}, "run_times": ["melt and quench of 2 cells with the learned potential PET-MAD, 64 runs (158 atoms): 1,926 to 5,491 s each on 4 vCPUs (AMD EPYC, Intel Xeon).", "r²SCAN relaxation, 122 runs (158 atoms): 113 to 1,238 s each on 16 vCPUs (AMD EPYC, Intel Xeon).", "HSE06 single point, 3 runs (158 atoms): 436 to 869 s each on 16 vCPUs (AMD EPYC, Intel Xeon)."]}